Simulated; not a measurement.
{"material": "amorphous Ge₁₅Se₆₈Te₁₇", "family": "selector and phase-change alloys", "design": {"base": "Se", "second": "Te", "second_percent": 17, "third": "Ge", "third_percent": 15, "fourth": null, "fourth_percent": 0}, "nominal_atomic_percent": {"Ge": 15.0, "Se": 68.0, "Te": 17.0}, "method": "One cell of this glass, which learned potentials quenched from the melt and DFT then relaxed. One cell's values scatter about the glass's. The melts were cooled under a load, which was chosen to bring six trial glasses near their measured densities. So fast a quench leaves more disorder than a real glass has, and the composition may really crystallise or unmix. VASP then calculated the cells in r²SCAN+rVV10 at one k-point, without spin. A cell counts as relaxed if no force is over 0.15 eV/Å. A learned potential proposes how the ions follow a strain or a field, and directions in which it slides are pinned. That can leave one cell's modulus a fifth too high. The moduli are Voigt's averages, an upper bound. Neighbours are counted within 0.4 Å of the sum of their covalent radii but not across four-membered rings, and their means are over the atoms. The mean bond length averages each kind of bond's median. The formation energy is from the elements' crystals and molecules, whose runs had their own cutoff and k-meshes, with no correction. The electrons' responses are plain r²SCAN's. The spectrum is of independent electrons on a finer mesh, with the empty bands raised by HSE06's shift. Tauc's line is fitted where α is 100,000 to 400,000 per cm. The index is at 1550 nm, from that spectrum alone. The index leaves out the defects' absorption, below the Tauc gap or under 0.25 eV in r²SCAN. A nearly gapless cell's index can be a fifth from the others'.", "check_against_measurements": {"summary": "Against measurements on chalcogenide films and glasses, this method's mean error, and its root-mean-square error in a change, were: density 3% low and 4% (32 cases, and 1 with no value); Young's modulus 14% low and 20% (32 cases); index 7% high and 11% (18 cases); dielectric constant κ 4% high and 24% (8 cases, and 2 with no value); Tauc gap 22% low and 29% (27 cases). Over amorphous materials of all sorts, they were 1% high and 2% for 50 bond lengths, and 1% high and 13% for 53 coordination numbers. Between like materials the Tauc gap did no better than predicting no change. There were too few cases to judge dielectric constant κ. No formation energy or thermal conductivity was compared.", "properties": {"density": {"bar": "met", "least_change_taken_as_resolved": "10%"}, "Young's modulus": {"bar": "missed, with an error in a change of 20%, against a bar of 13% and 44% for predicting no change", "least_change_taken_as_resolved": "22%"}, "refractive index": {"bar": "missed, with an error in a change of 11%, against a bar of 3.5% and 22% for predicting no change", "least_change_taken_as_resolved": "13%"}, "mean bond length": {"bar": "missed, with an error in a change of 2.7% among films, against a bar of 2% and 22% for predicting no change", "least_change_taken_as_resolved": "4%"}, "mean coordination number": {"bar": "missed, with an error in a change of 13% (15% among films), against a bar of 10% and 69% for predicting no change", "least_change_taken_as_resolved": "17%"}}, "failed": {"Tauc gap, between like materials": "an error in a change of 29%, against a bar of 9% and 24% for predicting no change"}}, "atoms_in_the_cell": {"Ge": 15, "Se": 68, "Te": 17}, "density_g_per_cm3": 4.415, "youngs_modulus_gpa": 14.043, "mean_coordination": 2.38, "mean_bond_length_angstrom": 2.448, "formation_energy_ev_per_atom": -0.032, "static_dielectric_constant": 13.569, "refractive_index": 2.873, "tauc_gap_ev": 1.38, "bulk_modulus_gpa": 11.7, "shear_modulus_gpa": 5.401, "electronic_dielectric_constant": 8.216, "hse06_gap_between_levels_at_gamma_ev": 0.572, "failures": [], "structure_from_the_learned_potential": {"cubic_cell_side_angstrom": 14.646, "positions_angstrom": {"Ge": [[6.373, 5.153, 0.358], [9.218, 4.963, 6.431], [6.281, 3.131, 6.939], [14.611, 9.001, 11.077], [11.401, 7.883, 5.659], [4.868, 11.628, 14.0], [11.242, 4.627, 3.736], [9.768, 10.914, 4.054], [0.182, 0.485, 9.699], [12.667, 12.787, 8.666], [9.231, 13.062, 9.427], [1.238, 2.263, 0.373], [12.604, 1.932, 2.101], [6.376, 8.378, 14.068], [6.003, 12.99, 7.93]], "Se": [[9.355, 12.989, 13.743], [0.755, 10.778, 9.683], [14.21, 13.06, 6.859], [11.889, 11.891, 4.581], [1.402, 14.011, 7.972], [5.134, 10.434, 10.484], [10.012, 2.899, 7.188], [10.92, 1.2, 11.757], [8.001, 11.706, 7.953], [11.629, 10.669, 8.855], [7.728, 7.071, 0.837], [13.22, 2.032, 8.855], [8.939, 4.999, 4.1], [1.008, 4.217, 13.672], [3.535, 11.288, 12.049], [6.227, 8.517, 3.828], [9.808, 3.004, 10.823], [12.135, 2.914, 5.249], [13.192, 7.588, 9.729], [13.003, 9.602, 1.937], [5.687, 13.748, 10.165], [9.609, 10.052, 1.822], [1.581, 3.905, 10.149], [8.072, 4.084, 13.757], [8.035, 12.464, 4.479], [1.827, 5.817, 0.522], [9.57, 7.93, 9.603], [2.131, 2.78, 2.551], [7.845, 14.642, 10.547], [6.923, 7.486, 11.853], [11.155, 6.952, 14.581], [10.992, 6.256, 7.349], [4.54, 5.751, 13.578], [7.051, 10.619, 13.982], [7.008, 2.031, 13.412], [4.405, 2.373, 1.853], [12.339, 6.727, 3.812], [2.693, 10.01, 4.536], [11.506, 4.691, 10.74], [4.329, 11.343, 7.464], [2.86, 0.623, 14.353], [13.487, 10.072, 12.748], [10.585, 11.607, 10.82], [11.54, 3.958, 1.496], [0.097, 6.28, 2.016], [10.573, 6.651, 11.523], [10.878, 14.351, 8.308], [6.421, 13.876, 1.78], [4.943, 2.859, 12.456], [10.887, 0.328, 2.528], [1.747, 1.416, 11.077], [3.88, 10.914, 1.324], [2.1, 6.413, 9.616], [7.078, 5.374, 7.346], [5.044, 8.112, 10.487], [4.136, 7.943, 14.531], [13.733, 1.194, 0.167], [9.333, 8.995, 5.418], [4.799, 2.701, 8.746], [13.633, 13.371, 10.761], [5.661, 4.271, 2.445], [13.177, 9.286, 6.322], [5.716, 13.849, 14.165], [1.719, 9.504, 7.986], [4.542, 3.134, 5.305], [1.721, 7.488, 11.663], [5.559, 14.482, 6.177], [14.073, 2.326, 3.887]], "Te": [[4.486, 8.328, 5.504], [0.491, 3.442, 7.873], [3.303, 4.87, 6.726], [0.061, 7.491, 7.711], [3.998, 12.194, 5.011], [8.02, 1.299, 6.337], [2.453, 6.504, 4.65], [9.966, 0.772, 14.148], [11.254, 14.341, 4.953], [1.337, 13.371, 13.582], [13.419, 7.752, 0.085], [0.058, 12.997, 1.331], [5.822, 4.227, 10.514], [11.122, 11.527, 0.404], [0.79, 10.394, 1.848], [8.658, 9.489, 11.36], [6.267, 11.416, 2.792]]}}, "structure_relaxed_by_dft": {"cubic_cell_side_angstrom": 14.805, "positions_angstrom": {"Ge": [[6.394, 5.288, 0.329], [9.358, 5.01, 6.443], [6.373, 3.209, 6.963], [14.645, 9.044, 11.169], [11.59, 7.919, 5.707], [4.997, 11.839, 14.349], [11.536, 4.643, 3.791], [10.014, 10.995, 4.021], [0.119, 0.494, 9.837], [12.711, 12.934, 8.823], [9.266, 13.179, 9.58], [1.279, 2.278, 0.297], [12.808, 1.885, 2.121], [6.377, 8.544, 14.262], [6.114, 13.164, 7.917]], "Se": [[9.451, 13.226, 13.928], [0.603, 10.838, 9.766], [14.217, 13.25, 6.981], [12.14, 11.984, 4.502], [1.284, 14.124, 8.113], [5.255, 10.747, 10.758], [10.089, 2.983, 7.375], [11.012, 1.339, 12.012], [8.047, 11.803, 8.094], [11.671, 10.79, 9.071], [7.711, 7.217, 0.89], [13.314, 2.069, 9.02], [9.211, 4.994, 4.095], [1.048, 4.229, 13.735], [3.673, 11.644, 12.359], [6.32, 8.627, 4.408], [9.889, 3.068, 10.957], [12.373, 2.921, 5.298], [13.321, 7.565, 9.748], [13.208, 9.651, 1.793], [5.708, 14.024, 10.1], [9.811, 10.191, 1.767], [1.64, 3.969, 10.194], [8.063, 4.244, 13.806], [8.297, 12.526, 4.589], [1.844, 5.81, 0.467], [9.634, 8.035, 9.782], [2.199, 2.791, 2.468], [7.87, 14.797, 10.659], [6.925, 7.663, 12.029], [11.303, 6.889, 14.691], [11.043, 6.366, 7.439], [4.558, 5.883, 13.688], [7.139, 10.767, 14.191], [6.976, 2.191, 13.427], [4.461, 2.393, 1.737], [12.689, 6.718, 3.981], [2.729, 10.131, 4.614], [11.58, 4.769, 10.892], [4.368, 11.55, 7.472], [2.886, 0.591, 14.469], [13.332, 10.011, 12.773], [10.64, 11.751, 11.002], [11.85, 3.982, 1.545], [0.099, 6.333, 1.912], [10.718, 6.78, 11.692], [10.892, 14.453, 8.414], [6.982, 13.683, 1.985], [4.908, 3.002, 12.48], [11.043, 0.309, 2.526], [1.763, 1.363, 11.16], [4.031, 10.926, 1.463], [2.076, 6.46, 9.727], [7.167, 5.454, 7.251], [5.016, 8.444, 10.758], [4.124, 8.052, 14.675], [13.963, 1.139, 0.192], [9.55, 9.075, 5.385], [4.82, 2.825, 8.735], [13.685, 13.552, 10.905], [5.673, 4.314, 2.377], [13.312, 9.38, 6.437], [5.764, 14.066, 14.799], [1.722, 9.548, 8.187], [4.668, 3.118, 5.293], [1.637, 7.582, 11.76], [5.737, 14.529, 6.05], [14.254, 2.242, 3.955]], "Te": [[4.289, 8.387, 5.726], [0.425, 3.439, 8.013], [3.245, 4.788, 6.626], [0.025, 7.577, 7.75], [4.158, 12.334, 5.037], [8.208, 1.432, 6.411], [2.494, 6.499, 4.586], [9.935, 0.892, 14.345], [11.46, 14.413, 4.919], [1.349, 13.544, 13.633], [13.543, 7.791, 14.773], [0.139, 13.005, 1.254], [5.681, 4.405, 10.536], [11.247, 11.743, 0.354], [0.851, 10.383, 1.742], [8.716, 9.595, 11.541], [6.396, 11.373, 3.058]]}}, "run_times": ["melt and quench on a learned NEP in LAMMPS, and an anneal on PET-MAD-S 1.6, 6 runs (100 atoms): 635 to 1,607 s each on 4 vCPUs (AMD EPYC, Intel Xeon).", "r²SCAN+rVV10 relaxation in VASP, 6 runs (100 atoms): 881 to 2,766 s each on 16 vCPUs (AMD EPYC).", "r²SCAN response to a field in VASP, 4 runs (100 atoms): 2,688 to 4,163 s each on 16 vCPUs (AMD EPYC).", "r²SCAN+rVV10 force constants in VASP, 4 runs (100 atoms): 516 to 1,715 s each on 16 vCPUs (AMD EPYC, Intel Xeon).", "r²SCAN+rVV10 elastic constants in VASP, 6 runs (100 atoms): 985 to 2,025 s each on 16 vCPUs (AMD EPYC).", "HSE06 levels in VASP, 4 runs (100 atoms): 237 to 325 s each on 16 vCPUs (AMD EPYC).", "r²SCAN optical spectrum in VASP, 4 runs (100 atoms): 636 to 1,397 s each on 16 vCPUs (AMD EPYC)."]}